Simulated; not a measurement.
{"series": "A free film of HfO2, 6 layers of cations thick, with 4 in each, at its crystal's own lattice, doped with 1 × (1 N for O and 1 F for O) in the cell", "what_changes": "the phase and its face", "about": "These values are gathered from the members' own records, and the series may have further members that aren't given here. A pair of members is compared in the methods that have both. The methods disagree on it if two put it in opposite orders, each by more than any stated margin, and it's otherwise too close to tell if one is within that margin. Signs are counted likewise. A percentage is null where the mean size is within the margin. Agreement between methods doesn't show that they're right.", "quantities": [{"quantity": "the segregation energy from the middle to the top layer, in eV for each atom of the first-named dopant", "methods_and_checks": ["Single points, in VASP unless another code is named, on r²SCAN+rVV10 structures that the learned potential PET-MAD searched, at 0 K with static nuclei. One-shot HSE06 is HSE06's energy and levels on r²SCAN+rVV10's orbitals, without self-consistency. Each member is in the lowest form that was found to keep its phase and its dopants' depth, and their sites in those needn't be alike. r²SCAN+rVV10's segregation energies, against 4 estimated from annealed surfaces (Y in ZrO2 and Al2O3, Ca in MgO and Mg in Al2O3): 143% off on average (our mark is 50%), and 3 are too large in size; 4 of 4 have the right sign. This missed our marks. Their trends across dopants, and the solution energies, are unchecked. A search with twice the effort, from another seed, found a lower form, by over 0.05 eV a cell, in 3 of 35 of the dopants' depths that keep their phase. The largest gain was 1.05 eV a cell, or 70% of their mean solution energy."], "members": [{"member": "monoclinic (P2₁/c), (-111)", "r²SCAN+rVV10": -0.835, "r²SCAN": -0.812, "PBEsol": -0.804, "LDA": -0.76, "one-shot HSE06": -0.809}, {"member": "monoclinic (P2₁/c), (001)", "note": "Its record lists doubts.", "r²SCAN+rVV10": -0.921, "r²SCAN": -0.898, "PBEsol": -0.903, "LDA": -0.928, "one-shot HSE06": -0.965}, {"member": "polar orthorhombic (Pca2₁), (001), with 2 × (OH⁻ added on the polarisation's positive face and H⁺ added on its negative one)", "note": "Its record lists doubts. Its top is the polarisation's negative face.", "r²SCAN+rVV10": -1.72, "r²SCAN": -1.686, "PBEsol": -1.643, "LDA": -1.682, "one-shot HSE06": -1.615}, {"member": "polar orthorhombic (Pca2₁), (100)", "note": "Its record lists doubts.", "r²SCAN+rVV10": -0.93, "r²SCAN": -0.901, "PBEsol": -0.925, "LDA": -0.954, "one-shot HSE06": -0.957}, {"member": "tetragonal (P4₂/nmc), (101)", "note": "The film leaves its phase with the dopants in the second layer, so no value here counts from that. The undoped film may have such a lower form too, whether or not its own record has found one, so this doesn't show that the dopants cause it. With the dopants in the middle, a lower form only narrowly fails our mark for keeping the phase, so no value here counts from there."}], "agreement": {"margin": 0.03, "all methods": {"on_each_member's_sign": {"agree": 4, "disagree": 0}, "on_each_pair's_order": {"agree": 5, "disagree": 0, "too_close_to_tell": 1}}, "r²SCAN against r²SCAN+rVV10": {"on_each_member's_sign": {"agree": 4, "disagree": 0}, "on_each_pair's_order": {"agree": 5, "disagree": 0, "too_close_to_tell": 1}, "mean_difference": 0.0272, "mean_absolute_difference_as_percent_of_the_mean_size": 2.5, "mean_absolute_difference_in_changes_between_members_as_percent_of_their_mean_size": 1.5}, "PBEsol against r²SCAN+rVV10": {"on_each_member's_sign": {"agree": 4, "disagree": 0}, "on_each_pair's_order": {"agree": 5, "disagree": 0, "too_close_to_tell": 1}, "mean_difference": 0.0327, "mean_absolute_difference_as_percent_of_the_mean_size": 3.0, "mean_absolute_difference_in_changes_between_members_as_percent_of_their_mean_size": 8.6}, "LDA against r²SCAN+rVV10": {"on_each_member's_sign": {"agree": 4, "disagree": 0}, "on_each_pair's_order": {"agree": 5, "disagree": 0, "too_close_to_tell": 1}, "mean_difference": 0.0205, "mean_absolute_difference_as_percent_of_the_mean_size": 3.3, "mean_absolute_difference_in_changes_between_members_as_percent_of_their_mean_size": 12.8}, "one-shot HSE06 against r²SCAN+rVV10": {"on_each_member's_sign": {"agree": 4, "disagree": 0}, "on_each_pair's_order": {"agree": 5, "disagree": 0, "too_close_to_tell": 1}, "mean_difference": 0.015, "mean_absolute_difference_as_percent_of_the_mean_size": 4.6, "mean_absolute_difference_in_changes_between_members_as_percent_of_their_mean_size": 18.8}}}, {"quantity": "the segregation energy from the middle to the second layer, in eV for each atom of the first-named dopant", "methods_and_checks": ["Single points, in VASP unless another code is named, on r²SCAN+rVV10 structures that the learned potential PET-MAD searched, at 0 K with static nuclei. One-shot HSE06 is HSE06's energy and levels on r²SCAN+rVV10's orbitals, without self-consistency. Each member is in the lowest form that was found to keep its phase and its dopants' depth, and their sites in those needn't be alike. r²SCAN+rVV10's segregation energies, against 4 estimated from annealed surfaces (Y in ZrO2 and Al2O3, Ca in MgO and Mg in Al2O3): 143% off on average (our mark is 50%), and 3 are too large in size; 4 of 4 have the right sign. This missed our marks. Their trends across dopants, and the solution energies, are unchecked. A search with twice the effort, from another seed, found a lower form, by over 0.05 eV a cell, in 3 of 35 of the dopants' depths that keep their phase. The largest gain was 1.05 eV a cell, or 70% of their mean solution energy."], "members": [{"member": "monoclinic (P2₁/c), (-111)", "r²SCAN+rVV10": -0.143, "r²SCAN": -0.137, "PBEsol": -0.121, "LDA": -0.131, "one-shot HSE06": -0.127}, {"member": "monoclinic (P2₁/c), (001)", "note": "Its record lists doubts.", "r²SCAN+rVV10": -0.034, "r²SCAN": -0.031, "PBEsol": -0.033, "LDA": -0.029, "one-shot HSE06": -0.036}, {"member": "polar orthorhombic (Pca2₁), (100)", "note": "Its record lists doubts.", "r²SCAN+rVV10": -0.131, "r²SCAN": -0.124, "PBEsol": -0.133, "LDA": -0.127, "one-shot HSE06": -0.13}, {"member": "tetragonal (P4₂/nmc), (101)", "note": "The film leaves its phase with the dopants in the second layer, so no value here counts from that. The undoped film may have such a lower form too, whether or not its own record has found one, so this doesn't show that the dopants cause it. With the dopants in the middle, a lower form only narrowly fails our mark for keeping the phase, so no value here counts from there."}], "agreement": {"margin": 0.03, "all methods": {"on_each_member's_sign": {"agree": 2, "disagree": 0, "too_close_to_tell": 1}, "on_each_pair's_order": {"agree": 2, "disagree": 0, "too_close_to_tell": 1}}, "r²SCAN against r²SCAN+rVV10": {"on_each_member's_sign": {"agree": 3, "disagree": 0}, "on_each_pair's_order": {"agree": 2, "disagree": 0, "too_close_to_tell": 1}, "mean_difference": 0.00533, "mean_absolute_difference_as_percent_of_the_mean_size": 5.2, "mean_absolute_difference_in_changes_between_members_as_percent_of_their_mean_size": 3.7}, "PBEsol against r²SCAN+rVV10": {"on_each_member's_sign": {"agree": 3, "disagree": 0}, "on_each_pair's_order": {"agree": 2, "disagree": 0, "too_close_to_tell": 1}, "mean_difference": 0.007, "mean_absolute_difference_as_percent_of_the_mean_size": 8.1, "mean_absolute_difference_in_changes_between_members_as_percent_of_their_mean_size": 22.0}, "LDA against r²SCAN+rVV10": {"on_each_member's_sign": {"agree": 2, "disagree": 0, "too_close_to_tell": 1}, "on_each_pair's_order": {"agree": 2, "disagree": 0, "too_close_to_tell": 1}, "mean_difference": 0.007, "mean_absolute_difference_as_percent_of_the_mean_size": 6.8, "mean_absolute_difference_in_changes_between_members_as_percent_of_their_mean_size": 7.3}, "one-shot HSE06 against r²SCAN+rVV10": {"on_each_member's_sign": {"agree": 3, "disagree": 0}, "on_each_pair's_order": {"agree": 2, "disagree": 0, "too_close_to_tell": 1}, "mean_difference": 0.005, "mean_absolute_difference_as_percent_of_the_mean_size": 6.2, "mean_absolute_difference_in_changes_between_members_as_percent_of_their_mean_size": 16.5}}}, {"quantity": "the segregation energy from the second to the top layer, in eV for each atom of the first-named dopant", "methods_and_checks": ["Single points, in VASP unless another code is named, on r²SCAN+rVV10 structures that the learned potential PET-MAD searched, at 0 K with static nuclei. One-shot HSE06 is HSE06's energy and levels on r²SCAN+rVV10's orbitals, without self-consistency. Each member is in the lowest form that was found to keep its phase and its dopants' depth, and their sites in those needn't be alike. r²SCAN+rVV10's segregation energies, against 4 estimated from annealed surfaces (Y in ZrO2 and Al2O3, Ca in MgO and Mg in Al2O3): 143% off on average (our mark is 50%), and 3 are too large in size; 4 of 4 have the right sign. This missed our marks. Their trends across dopants, and the solution energies, are unchecked. A search with twice the effort, from another seed, found a lower form, by over 0.05 eV a cell, in 3 of 35 of the dopants' depths that keep their phase. The largest gain was 1.05 eV a cell, or 70% of their mean solution energy."], "members": [{"member": "monoclinic (P2₁/c), (-111)", "r²SCAN+rVV10": -0.692, "r²SCAN": -0.675, "PBEsol": -0.683, "LDA": -0.63, "one-shot HSE06": -0.683}, {"member": "monoclinic (P2₁/c), (001)", "note": "Its record lists doubts.", "r²SCAN+rVV10": -0.887, "r²SCAN": -0.867, "PBEsol": -0.87, "LDA": -0.899, "one-shot HSE06": -0.929}, {"member": "polar orthorhombic (Pca2₁), (100)", "note": "Its record lists doubts.", "r²SCAN+rVV10": -0.8, "r²SCAN": -0.778, "PBEsol": -0.792, "LDA": -0.828, "one-shot HSE06": -0.827}, {"member": "tetragonal (P4₂/nmc), (101)", "note": "The film leaves its phase with the dopants in the second layer, so no value here counts from that. The undoped film may have such a lower form too, whether or not its own record has found one, so this doesn't show that the dopants cause it. With the dopants in the middle, a lower form only narrowly fails our mark for keeping the phase, so no value here counts from there."}], "agreement": {"margin": 0.03, "all methods": {"on_each_member's_sign": {"agree": 3, "disagree": 0}, "on_each_pair's_order": {"agree": 3, "disagree": 0}}, "r²SCAN against r²SCAN+rVV10": {"on_each_member's_sign": {"agree": 3, "disagree": 0}, "on_each_pair's_order": {"agree": 3, "disagree": 0}, "mean_difference": 0.0197, "mean_absolute_difference_as_percent_of_the_mean_size": 2.5, "mean_absolute_difference_in_changes_between_members_as_percent_of_their_mean_size": 2.6}, "PBEsol against r²SCAN+rVV10": {"on_each_member's_sign": {"agree": 3, "disagree": 0}, "on_each_pair's_order": {"agree": 3, "disagree": 0}, "mean_difference": 0.0113, "mean_absolute_difference_as_percent_of_the_mean_size": 1.4, "mean_absolute_difference_in_changes_between_members_as_percent_of_their_mean_size": 4.6}, "LDA against r²SCAN+rVV10": {"on_each_member's_sign": {"agree": 3, "disagree": 0}, "on_each_pair's_order": {"agree": 3, "disagree": 0}, "mean_difference": 0.00733, "mean_absolute_difference_as_percent_of_the_mean_size": 4.3, "mean_absolute_difference_in_changes_between_members_as_percent_of_their_mean_size": 46.2}, "one-shot HSE06 against r²SCAN+rVV10": {"on_each_member's_sign": {"agree": 3, "disagree": 0}, "on_each_pair's_order": {"agree": 3, "disagree": 0}, "mean_difference": -0.02, "mean_absolute_difference_as_percent_of_the_mean_size": 3.3, "mean_absolute_difference_in_changes_between_members_as_percent_of_their_mean_size": 26.2}}}, {"quantity": "the solution energy in the middle, against free HF, NH3 and H2O at 0 K, in eV for each atom of the first-named dopant", "methods_and_checks": ["Single points, in VASP unless another code is named, on r²SCAN+rVV10 structures that the learned potential PET-MAD searched, at 0 K with static nuclei. One-shot HSE06 is HSE06's energy and levels on r²SCAN+rVV10's orbitals, without self-consistency. Each member is in the lowest form that was found to keep its phase and its dopants' depth, and their sites in those needn't be alike. r²SCAN+rVV10's segregation energies, against 4 estimated from annealed surfaces (Y in ZrO2 and Al2O3, Ca in MgO and Mg in Al2O3): 143% off on average (our mark is 50%), and 3 are too large in size; 4 of 4 have the right sign. This missed our marks. Their trends across dopants, and the solution energies, are unchecked. A search with twice the effort, from another seed, found a lower form, by over 0.05 eV a cell, in 3 of 35 of the dopants' depths that keep their phase. The largest gain was 1.05 eV a cell, or 70% of their mean solution energy."], "members": [{"member": "monoclinic (P2₁/c), (-111)", "r²SCAN+rVV10": 1.804, "r²SCAN": 1.781, "PBEsol": 1.656, "LDA": 1.676, "one-shot HSE06": 1.66}, {"member": "monoclinic (P2₁/c), (001)", "note": "Its record lists doubts.", "r²SCAN+rVV10": 1.985, "r²SCAN": 1.972, "PBEsol": 1.829, "LDA": 1.86, "one-shot HSE06": 1.87}, {"member": "polar orthorhombic (Pca2₁), (001), with 2 × (OH⁻ added on the polarisation's positive face and H⁺ added on its negative one)", "note": "Its record lists doubts. Its top is the polarisation's negative face.", "r²SCAN+rVV10": 1.838, "r²SCAN": 1.793, "PBEsol": 1.691, "LDA": 1.762, "one-shot HSE06": 1.656}, {"member": "polar orthorhombic (Pca2₁), (100)", "note": "Its record lists doubts.", "r²SCAN+rVV10": 2.058, "r²SCAN": 2.041, "PBEsol": 1.904, "LDA": 1.931, "one-shot HSE06": 1.939}, {"member": "tetragonal (P4₂/nmc), (101)", "note": "The film leaves its phase with the dopants in the second layer, so no value here counts from that. The undoped film may have such a lower form too, whether or not its own record has found one, so this doesn't show that the dopants cause it. With the dopants in the middle, a lower form only narrowly fails our mark for keeping the phase, so no value here counts from there."}], "agreement": {"margin": 0.03, "all methods": {"on_each_member's_sign": {"agree": 4, "disagree": 0}, "on_each_pair's_order": {"agree": 5, "disagree": 0, "too_close_to_tell": 1}}, "r²SCAN against r²SCAN+rVV10": {"on_each_member's_sign": {"agree": 4, "disagree": 0}, "on_each_pair's_order": {"agree": 5, "disagree": 0, "too_close_to_tell": 1}, "mean_difference": -0.0245, "mean_absolute_difference_as_percent_of_the_mean_size": 1.3, "mean_absolute_difference_in_changes_between_members_as_percent_of_their_mean_size": 11.2}, "PBEsol against r²SCAN+rVV10": {"on_each_member's_sign": {"agree": 4, "disagree": 0}, "on_each_pair's_order": {"agree": 6, "disagree": 0}, "mean_difference": -0.151, "mean_absolute_difference_as_percent_of_the_mean_size": 7.9, "mean_absolute_difference_in_changes_between_members_as_percent_of_their_mean_size": 3.6}, "LDA against r²SCAN+rVV10": {"on_each_member's_sign": {"agree": 4, "disagree": 0}, "on_each_pair's_order": {"agree": 6, "disagree": 0}, "mean_difference": -0.114, "mean_absolute_difference_as_percent_of_the_mean_size": 5.9, "mean_absolute_difference_in_changes_between_members_as_percent_of_their_mean_size": 17.4}, "one-shot HSE06 against r²SCAN+rVV10": {"on_each_member's_sign": {"agree": 4, "disagree": 0}, "on_each_pair's_order": {"agree": 5, "disagree": 0, "too_close_to_tell": 1}, "mean_difference": -0.14, "mean_absolute_difference_as_percent_of_the_mean_size": 7.3, "mean_absolute_difference_in_changes_between_members_as_percent_of_their_mean_size": 24.9}}}, {"quantity": "the solution energy in the top layer, against free HF, NH3 and H2O at 0 K, in eV for each atom of the first-named dopant", "methods_and_checks": ["Single points, in VASP unless another code is named, on r²SCAN+rVV10 structures that the learned potential PET-MAD searched, at 0 K with static nuclei. One-shot HSE06 is HSE06's energy and levels on r²SCAN+rVV10's orbitals, without self-consistency. Each member is in the lowest form that was found to keep its phase and its dopants' depth, and their sites in those needn't be alike. r²SCAN+rVV10's segregation energies, against 4 estimated from annealed surfaces (Y in ZrO2 and Al2O3, Ca in MgO and Mg in Al2O3): 143% off on average (our mark is 50%), and 3 are too large in size; 4 of 4 have the right sign. This missed our marks. Their trends across dopants, and the solution energies, are unchecked. A search with twice the effort, from another seed, found a lower form, by over 0.05 eV a cell, in 3 of 35 of the dopants' depths that keep their phase. The largest gain was 1.05 eV a cell, or 70% of their mean solution energy."], "members": [{"member": "monoclinic (P2₁/c), (-111)", "r²SCAN+rVV10": 0.969, "r²SCAN": 0.969, "PBEsol": 0.851, "LDA": 0.916, "one-shot HSE06": 0.85}, {"member": "monoclinic (P2₁/c), (001)", "note": "Its record lists doubts.", "r²SCAN+rVV10": 1.064, "r²SCAN": 1.074, "PBEsol": 0.926, "LDA": 0.932, "one-shot HSE06": 0.905}, {"member": "polar orthorhombic (Pca2₁), (001), with 2 × (OH⁻ added on the polarisation's positive face and H⁺ added on its negative one)", "note": "Its record lists doubts. Its top is the polarisation's negative face.", "r²SCAN+rVV10": 0.117, "r²SCAN": 0.108, "PBEsol": 0.048, "LDA": 0.08, "one-shot HSE06": 0.041}, {"member": "polar orthorhombic (Pca2₁), (100)", "note": "Its record lists doubts.", "r²SCAN+rVV10": 1.127, "r²SCAN": 1.14, "PBEsol": 0.979, "LDA": 0.977, "one-shot HSE06": 0.982}, {"member": "tetragonal (P4₂/nmc), (101)", "note": "The film leaves its phase with the dopants in the second layer, so no value here counts from that. The undoped film may have such a lower form too, whether or not its own record has found one, so this doesn't show that the dopants cause it. With the dopants in the middle, a lower form only narrowly fails our mark for keeping the phase, so no value here counts from there.", "r²SCAN+rVV10": 1.112, "r²SCAN": 1.097, "PBEsol": 0.939, "LDA": 0.991, "one-shot HSE06": 0.924}], "agreement": {"margin": 0.03, "all methods": {"on_each_member's_sign": {"agree": 5, "disagree": 0}, "on_each_pair's_order": {"agree": 7, "disagree": 0, "too_close_to_tell": 3}}, "r²SCAN against r²SCAN+rVV10": {"on_each_member's_sign": {"agree": 5, "disagree": 0}, "on_each_pair's_order": {"agree": 8, "disagree": 0, "too_close_to_tell": 2}, "mean_difference": -0.0002, "mean_absolute_difference_as_percent_of_the_mean_size": 1.1, "mean_absolute_difference_in_changes_between_members_as_percent_of_their_mean_size": 3.5}, "PBEsol against r²SCAN+rVV10": {"on_each_member's_sign": {"agree": 5, "disagree": 0}, "on_each_pair's_order": {"agree": 8, "disagree": 0, "too_close_to_tell": 2}, "mean_difference": -0.129, "mean_absolute_difference_as_percent_of_the_mean_size": 14.7, "mean_absolute_difference_in_changes_between_members_as_percent_of_their_mean_size": 11.0}, "LDA against r²SCAN+rVV10": {"on_each_member's_sign": {"agree": 5, "disagree": 0}, "on_each_pair's_order": {"agree": 8, "disagree": 0, "too_close_to_tell": 2}, "mean_difference": -0.0986, "mean_absolute_difference_as_percent_of_the_mean_size": 11.2, "mean_absolute_difference_in_changes_between_members_as_percent_of_their_mean_size": 14.1}, "one-shot HSE06 against r²SCAN+rVV10": {"on_each_member's_sign": {"agree": 5, "disagree": 0}, "on_each_pair's_order": {"agree": 8, "disagree": 0, "too_close_to_tell": 2}, "mean_difference": -0.137, "mean_absolute_difference_as_percent_of_the_mean_size": 15.7, "mean_absolute_difference_in_changes_between_members_as_percent_of_their_mean_size": 12.2}}}, {"quantity": "the change in the top's vacuum level over the bottom's, with the dopants in the top layer, in eV", "methods_and_checks": [{"for": ["monoclinic (P2₁/c), (-111)", "monoclinic (P2₁/c), (001)", "polar orthorhombic (Pca2₁), (100)", "tetragonal (P4₂/nmc), (101)"], "about": "Single points, in VASP unless another code is named, on r²SCAN+rVV10 structures that the learned potential PET-MAD searched, at 0 K with static nuclei. One-shot HSE06 is HSE06's energy and levels on r²SCAN+rVV10's orbitals, without self-consistency. Each member is in the lowest form that was found to keep its phase and its dopants' depth, and their sites in those needn't be alike. It hasn't been checked against measurements. A search with twice the effort, from another seed, found a lower form, by over 0.05 eV a cell, in 3 of 35 of the dopants' depths that keep their phase. The largest gain was 1.05 eV a cell, or 70% of their mean solution energy. A doped film often has several nearly tied forms, and which is lowest can change the vacuum's step by 1 eV, or as much as its whole size."}, {"for": ["polar orthorhombic (Pca2₁), (001), with 2 × (OH⁻ added on the polarisation's positive face and H⁺ added on its negative one)"], "about": "Single points, in VASP unless another code is named, on r²SCAN+rVV10 structures that the learned potential PET-MAD searched, at 0 K with static nuclei. One-shot HSE06 is HSE06's energy and levels on r²SCAN+rVV10's orbitals, without self-consistency. Each member is in the lowest form that was found to keep its phase and its dopants' depth, and their sites in those needn't be alike. It hasn't been checked against measurements. A search with twice the effort, from another seed, found a lower form, by over 0.05 eV a cell, in 3 of 35 of the dopants' depths that keep their phase. The largest gain was 1.05 eV a cell, or 70% of their mean solution energy. With hydrogen on the faces, the levels depend on which of several nearly tied arrangements is lowest. In 33 of our first 94 watered films with several forms, those within 0.1 eV of each other differed by over 0.5 eV in the vacuum's step, and by up to 1.9 eV, or 30% of an ionisation energy. A doped film often has several nearly tied forms, and which is lowest can change the vacuum's step by 1 eV, or as much as its whole size."}], "members": [{"member": "monoclinic (P2₁/c), (-111)", "r²SCAN+rVV10": -0.45, "r²SCAN": -0.45, "PBEsol": -0.41, "LDA": -0.4}, {"member": "monoclinic (P2₁/c), (001)", "note": "Its record lists doubts. "}, {"member": "polar orthorhombic (Pca2₁), (001), with 2 × (OH⁻ added on the polarisation's positive face and H⁺ added on its negative one)", "note": "Its record lists doubts. Its top is the polarisation's negative face.", "r²SCAN+rVV10": 0.95, "r²SCAN": 0.96, "PBEsol": 0.94, "LDA": 0.96}, {"member": "polar orthorhombic (Pca2₁), (100)", "note": "Its record lists doubts.", "r²SCAN+rVV10": -0.49, "r²SCAN": -0.49, "PBEsol": -0.46, "LDA": -0.44}, {"member": "tetragonal (P4₂/nmc), (101)", "note": "The film leaves its phase with the dopants in the second layer, so no value here counts from that. The undoped film may have such a lower form too, whether or not its own record has found one, so this doesn't show that the dopants cause it. With the dopants in the middle, a lower form only narrowly fails our mark for keeping the phase, so no value here counts from there.", "r²SCAN+rVV10": -0.31, "r²SCAN": -0.31, "PBEsol": -0.27, "LDA": -0.26}]}]}